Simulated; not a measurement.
{"formula": "BaSrTi2O6", "space_group": "P4/mmm", "property": "Raman spectrum", "method": {"name": "harmonic modes at Γ, from force constants, Born charges and Raman tensors by perturbation theory in r²SCAN, with Placzek's formula for a powder's areas at 532 nm and 300 K, off resonance", "program": "The DFT code, with our own scripts for the modes, their symmetries and their areas", "known_error": "In our tests on 40 insulators, half of 110 measured Raman lines were met within 1.4%, and nine in ten within 7%; none of those crystals had an imaginary mode at Γ."}, "notes": ["Strongest means of largest area. Widths aren't calculated, and a narrow line may stand taller.", "A mode whose frequency is imaginary or zero has no Raman strength.", "Only a few kinds of bond are examined in naming a mode's motion, so it may also stretch others.", "A negative frequency is an imaginary one.", "The remaining notes are on the crystal's structure and ground state.", "The gap in r²SCAN is typically 20 to 30% too narrow, by our tests."], "caution": "Some of these results are doubtful; see the notes after them.", "values": {"lines_allowed_by_symmetry": 6, "strongest_line_cm-1": null, "strongest_line_percent_of_area": null, "strongest_line_efficiency_1e-9_per_cm_per_sr": null, "total_efficiency_1e-9_per_cm_per_sr": null, "lines": [{"frequency_cm-1": -106, "symmetry": "Eg", "area_percent_of_strongest": null, "kinetic_energy_and_motion": "Ti 79%, O 21%; stretches Ti–O"}, {"frequency_cm-1": 191, "symmetry": "Eg", "area_percent_of_strongest": null, "kinetic_energy_and_motion": "O 81%, Ti 19%"}, {"frequency_cm-1": 280, "symmetry": "A1g", "area_percent_of_strongest": null, "kinetic_energy_and_motion": "O 52%, Ti 48%"}, {"frequency_cm-1": 315, "symmetry": "B1g", "area_percent_of_strongest": null, "kinetic_energy_and_motion": "O 100%"}, {"frequency_cm-1": 465, "symmetry": "Eg", "area_percent_of_strongest": null, "kinetic_energy_and_motion": "O 98%; stretches Ti–O"}, {"frequency_cm-1": 543, "symmetry": "A1g", "area_percent_of_strongest": null, "kinetic_energy_and_motion": "Ti 52%, O 48%"}], "optical_modes_by_where_symmetry_allows_them": {"Raman": "2A1g + B1g + 3Eg", "infrared": "5A2u + 6Eu", "neither Raman nor infrared": "B2u"}, "mean_electronic_permittivity": 5.84}, "measured": ["Measured on Ba0.5Sr0.5TiO3 (alloy, Pm-3m): electronic permittivity 5.43 (298 K, square of refractive index, film deposited at 25% OMR, refractive index squared).", "Measured on Ba0.5Sr0.5TiO3 (alloy, Pm-3m): electronic permittivity 5.37 (298 K, square of refractive index, film deposited at 0% OMR, refractive index squared)."], "structure": {"cell": {"a": 3.951, "c": 7.899}, "sites": [["Ba", "1a", 0, 0, 0], ["Sr", "1b", 0, 0, 0.5], ["Ti", "2h", 0.5, 0.5, 0.2551], ["O", "1c", 0.5, 0.5, 0], ["O", "1d", 0.5, 0.5, 0.5], ["O", "4i", 0, 0.5, 0.2583]], "relaxed_in": "r²SCAN", "starting_structure": "a calculated one from the Alexandria database"}, "ground_state": {"method": "r²SCAN", "program": "dft", "energy_above_hull_meV_per_atom": 5, "magnetic_order": "none"}, "notes_on_the_results": {"notes": ["By the unsettled areas, the line of largest area above 50 cm⁻¹, at 465 cm⁻¹ and of symmetry Eg, has an efficiency of 7.77 × 10⁻⁹ per cm and steradian, and 49% of the area of all the lines above 50 cm⁻¹. Together, they have 15.7 × 10⁻⁹ per cm and steradian.", "The line at 543 cm⁻¹ is 74% as strong as the strongest, so the calculation's error could make them change places.", "No strongest line or area counts as a value, since the structure is unstable as calculated.", "For the three strongest lines by the unsettled areas, the sites with at least 15% of the kinetic energy are: O3 (98%) in the Eg line at 465 cm⁻¹; Ti (52%) and O3 (48%) in the A1g line at 543 cm⁻¹; O3 (52%) and Ti (48%) in the A1g line at 280 cm⁻¹. An element's sites are numbered in the structure's order.", "With a least direct gap of only 2.42 eV in r²SCAN, the Raman strengths are rough, and in our test a gap of 1.2 eV gave ZnO the wrong strongest line. They grow fast as a gap narrows, so any error in the gap shows in them, and a laser of 2.33 eV that is near the real gap, or above it, gives other strengths, by resonance.", "An imaginary frequency means that in r²SCAN the crystal would distort along that vibration. Moving the atoms along the vibration at 165i cm⁻¹ would lower the space group to P4mm.", "An imaginary mode, A2u at 165i cm⁻¹, isn't Raman-active, and so isn't among the lines.", "Its harmonic spectrum, by frozen waves, has a mode of 165i cm⁻¹ at Γ, so the crystal may distort at 0 K, and all of this is for the undistorted structure."]}, "run_times": {"this_property": ["r²SCAN DFPT Γ-point phonons, permittivity and Born charges with their ground state (10 atoms, 128 k-points, further k-points of its own for the field's response): 18 s on 16 vCPUs (AMD EPYC).", "r²SCAN DFPT Raman tensors and χ⁽²⁾ with their ground state (10 atoms, 108 k-points, further k-points of its own for the field's response): 53 s on 16 vCPUs (AMD EPYC).", "Together these used 19 vCPU-minutes."]}}